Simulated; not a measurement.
{"property": "energy of a planar fault in a random alloy", "host": "GaAs", "host_structure": "zinc-blende", "alloy": "Ga(1−x)Al(x)As at x = 0.5", "fault": "intrinsic stacking fault on (1 1 1)", "series": ["The intrinsic stacking fault on (1 1 1) in zinc-blende Ga(1−x)Al(x)As"], "definition": "The energy is the excess over the same cell before it slips, for each unit of area. It's the mean over six planes, each slipped in turn in its three directions, with no atoms changing places, and so with no segregation. The alloy is taken as random, in the host's structure, and needn't be stable so.", "method": "r²SCAN, with plane waves and PAW, in a leaning periodic cell of 144 atoms with no vacuum, and one fault in its 20 Å. The cell is a special quasirandom one of our own making, with as many guests in each plane, annealed so that their pairs, and the changes in those on slipping, are near a random alloy's. Its volume and atoms were relaxed. After each slip the atoms and the cell's height relaxed again. The plane waves faded out smoothly about a cutoff of 390 eV, with Gaussian smearing of 0.02 eV, and energies are taken to zero width. It was relaxed on 2×2×1 k-points, and its energy is on 3×3×1. The DFT code's search for lower electronic states ran on each final structure, and included magnetic ones. HSE06 and PBEsol repeated every slip as single points on r²SCAN's structures, at 300 and 300 eV. The structures were scaled by 0.999 for PBEsol, which brings the pure host to that functional's own volume. HSE06 took the coarser mesh, and its energies add r²SCAN's change from that to the finer one. There is no spin–orbit coupling, and no vibration or temperature. r²SCAN took 3 such cells, from different seeds, and the energy is their mean. The other methods took the first alone, and add r²SCAN's change from that to the mean. The details below are the first's.", "known_errors": "The changes from the pure host missed their check against six measured alloys, of Cu, Ag, Ni and Ge. All fell, as measured, but five fell too far, and the median error was 91% (19 mJ/m²). In Cu that can take the energy below zero, where the measured ones stay positive. The one semiconductor was GeSi, whose measured change is within its own error. Real alloys needn't be random. Denser k-meshes moved three metallic alloys' energies by about 2 mJ/m² or less, which is up to a third of a small one. Six pure metals in this short cell were within 3 mJ/m² of their own records, which is 16% for Ag. Dilute cells from different seeds can be alike, and then understate the error.", "fault_energy_mJ_per_m2": {"r2SCAN": 37.4, "HSE06": 32.2, "PBEsol": 30.0}, "agreement": "The methods agree on the sign. They span 7.4, or 22% of their mean size.", "by_cell_r2SCAN_mJ_per_m2": [37.5, 37.4, 37.4], "by_slip_mJ_per_m2": {"r2SCAN": [37.2, 36.8, 37.9, 37.6, 36.7, 38.6, 37.8, 37.6, 37.2, 37.5, 38.3, 36.8, 37.0, 37.4, 37.6, 37.9, 38.2, 36.8], "HSE06": [32.1, 31.8, 32.7, 32.4, 31.6, 33.3, 32.6, 32.4, 32.1, 32.4, 33.0, 31.8, 31.9, 32.2, 32.4, 32.7, 32.9, 31.7], "PBEsol": [29.7, 29.4, 30.5, 30.1, 29.2, 31.2, 30.4, 30.2, 29.7, 30.1, 30.8, 29.4, 29.5, 30.0, 30.2, 30.5, 30.8, 29.3]}, "standard_deviation_of_single_slips_r2SCAN_mJ_per_m2": 0.6, "at_the_fault_r2SCAN": {"on_the_coarser_mesh_mJ_per_m2": 37.5, "expansion_along_the_normal_ang": 0.03, "bonds_across_a_plane": {"Al–As": {"count": 18.0, "mean_ang": 2.46}, "As–Ga": {"count": 18.0, "mean_ang": 2.46}}}, "before_the_slip_r2SCAN": {"a_ang": 5.675, "a_over_the_host's": 1.0012, "bonds_in_the_cell": {"Al–As": {"count": 144.0, "mean_ang": 2.457}, "As–Ga": {"count": 144.0, "mean_ang": 2.458}}, "mean_bader_charges_e": {"Al": 2.1, "Ga": 0.78, "As": -1.44}, "cell_ang": [[12.039, -6.95, 0.0], [0.0, 13.901, 0.0], [0.0, 0.0, 19.659]], "atoms_ang": ["Al 2.010 1.159 0.406", "Ga 4.015 4.634 0.409", "Ga 6.016 1.157 0.407", "Ga 8.022 4.636 0.411", "Al 10.032 1.160 0.410", "Ga 0.002 11.585 0.411", "Al 2.005 8.106 0.409", "Al 4.016 -2.314 0.409", "Ga 6.021 8.103 0.413", "Ga 8.021 -2.316 0.409", "Al 10.033 -5.793 0.414", "Al 0.000 4.635 0.405", "As 2.008 1.161 2.865", "As 4.013 4.632 2.867", "As 6.017 1.159 2.865", "As 8.027 4.633 2.868", "As 10.031 1.159 2.868", "As 0.000 11.583 2.870", "As 2.005 8.108 2.866", "As 4.012 -2.319 2.866", "As 6.020 8.109 2.870", "As 8.025 -2.317 2.869", "As 10.035 -5.789 2.868", "As -0.001 4.635 2.864", "Ga 4.012 2.317 3.687", "Ga 6.020 5.789 3.683", "Al 8.022 2.315 3.684", "Al 10.032 5.798 3.685", "Al 0.001 9.263 3.688", "Ga 2.008 -1.154 3.685", "Al 4.011 9.264 3.686", "Ga 6.016 -1.156 3.684", "Al 8.028 -4.636 3.685", "Al 10.031 -1.157 3.686", "Ga 0.005 2.321 3.689", "Ga 2.006 5.787 3.688", "As 4.013 2.319 6.144", "As 6.020 5.791 6.143", "As 8.025 2.317 6.141", "As 10.034 5.790 6.143", "As -0.002 9.269 6.146", "As 2.004 -1.158 6.145", "As 4.014 9.266 6.141", "As 6.020 -1.159 6.144", "As 8.025 -4.633 6.143", "As 10.028 -1.158 6.144", "As 0.000 2.318 6.144", "As 2.009 5.793 6.146", "Al -0.002 0.003 6.962", "Ga 2.005 3.476 6.958", "Al 4.013 0.001 6.956", "Ga 6.021 3.475 6.962", "Ga 8.023 0.002 6.965", "Al 10.027 3.475 6.968", "Ga -0.003 6.947 6.961", "Al 2.009 10.424 6.962", "Al 4.017 6.952 6.964", "Al 6.019 -3.477 6.962", "Ga 8.027 6.950 6.962", "Ga 10.033 -3.475 6.965", "As 0.002 0.001 9.420", "As 2.008 3.475 9.418", "As 4.013 -0.001 9.415", "As 6.018 3.475 9.420", "As 8.024 -0.003 9.423", "As 10.036 3.477 9.422", "As 0.001 6.951 9.421", "As 2.005 10.428 9.421", "As 4.015 6.947 9.420", "As 6.017 -3.475 9.419", "As 8.026 6.950 9.420", "As 10.030 -3.474 9.422", "Ga 2.010 1.158 10.240", "Al 4.012 4.631 10.239", "Ga 6.017 1.157 10.237", "Ga 8.025 4.632 10.236", "Al 10.030 1.160 10.237", "Al 0.003 11.589 10.245", "Al 2.012 8.110 10.237", "Ga 4.013 -2.315 10.243", "Ga 6.020 8.111 10.242", "Al 8.019 -2.321 10.240", "Ga 10.032 -5.791 10.237", "Al 0.002 4.632 10.234", "As 2.005 1.159 12.698", "As 4.013 4.630 12.695", "As 6.020 1.158 12.695", "As 8.025 4.632 12.696", "As 10.033 1.159 12.696", "As 0.002 11.585 12.700", "As 2.007 8.108 12.695", "As 4.013 -2.318 12.698", "As 6.017 8.106 12.699", "As 8.027 -2.314 12.697", "As 10.033 -5.790 12.696", "As -0.001 4.635 12.693", "Ga 4.012 2.312 13.513", "Al 6.018 5.786 13.515", "Al 8.026 2.315 13.514", "Al 10.032 5.794 13.513", "Al 0.004 9.267 13.519", "Ga 2.012 -1.158 13.516", "Ga 4.012 9.268 13.515", "Ga 6.016 -1.158 13.515", "Ga 8.022 -4.631 13.511", "Al 10.033 -1.155 13.518", "Al 0.001 2.323 13.517", "Ga 2.007 5.790 13.518", "As 4.012 2.316 15.971", "As 6.020 5.790 15.971", "As 8.027 2.319 15.974", "As 10.032 5.793 15.971", "As -0.002 9.269 15.974", "As 2.007 -1.158 15.973", "As 4.015 9.265 15.975", "As 6.020 -1.159 15.972", "As 8.026 -4.634 15.972", "As 10.030 -1.157 15.974", "As -0.001 2.316 15.975", "As 2.007 5.792 15.974", "Al 0.000 -0.001 16.793", "Ga 2.008 3.476 16.790", "Ga 4.016 0.001 16.788", "Ga 6.017 3.471 16.794", "Ga 8.021 0.003 16.793", "Al 10.032 3.479 16.797", "Ga -0.001 6.950 16.791", "Ga 2.008 10.425 16.790", "Al 4.015 6.946 16.791", "Al 6.021 -3.476 16.789", "Al 8.024 6.948 16.791", "Al 10.031 -3.472 16.794", "As 0.001 0.002 19.249", "As 2.006 3.475 19.249", "As 4.013 0.000 19.247", "As 6.019 3.474 19.251", "As 8.025 0.002 19.250", "As 10.031 3.476 19.252", "As -0.001 6.951 19.250", "As 2.011 10.425 19.251", "As 4.012 6.952 19.248", "As 6.018 -3.478 19.248", "As 8.028 6.952 19.249", "As 10.032 -3.477 19.250"]}, "run_times": ["r²SCAN relaxation of the perfect crystal, in the DFT code (2 atoms): 9 s on 8 vCPUs (AMD EPYC).", "r²SCAN relaxation and single point of the perfect alloy, in the DFT code, 3 runs (144 atoms): 399 to 512 s each on 16 vCPUs (AMD EPYC).", "r²SCAN relaxation and single point of the alloy, slipped on one plane, in the DFT code, 54 runs (144 atoms): 306 to 542 s each on 16 vCPUs (AMD EPYC).", "HSE06 single points on r²SCAN's structures, in the DFT code (144 atoms): 223 s on one H200.", "PBEsol search for the perfect crystal's volume, in the DFT code (2 atoms): 3 s on 8 vCPUs (AMD EPYC).", "PBEsol single points on r²SCAN's structures, in the DFT code, 19 runs (144 atoms): 94 to 118 s each on 16 vCPUs (AMD EPYC)."]}